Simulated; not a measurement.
{"formula": "TiRh4Ga3", "space_group": "P4/mmm", "property": "surface energy and work function", "of": {"face": "(1 0 0)", "terminations": ["TiRh2Ga, with Rh2Ga2 at 2.09 Å beneath it as cut", "Rh2Ga2, with TiRh2Ga at 2.09 Å beneath it as cut"]}, "method": {"name": "r²SCAN on a slab", "program": "dft", "known_error": "In our r²SCAN tests, work functions were 0.2 eV too low on average and up to 0.7 (37 faces of 16 crystals), and five elements' mean surface energies within 21% of measurement; compounds' are untested."}, "notes": ["The surface stress is rough: in our test on one face of a metal, it went from 0.8 to 1.9 N/m with the mesh and the thickness.", "The slab's two sides differ, so its energy and stress are their means, and any pair of numbers is in the order of the terminations.", "The slab is bare and stoichiometric. A learned potential (PET-OMat) chose its cut and starting positions, from which r²SCAN relaxed it, with its middle held. A reconstruction may have been missed, and no other thickness was tried."], "structure": {"cell": {"a": 4.173, "c": 6.332}, "sites": [["Ti", "1a", 0, 0, 0], ["Rh", "4i", 0, 0.5, 0.254], ["Ga", "1b", 0, 0, 0.5], ["Ga", "1c", 0.5, 0.5, 0], ["Ga", "1d", 0.5, 0.5, 0.5]], "relaxed_in": "r²SCAN", "starting_structure": "a calculated one from the Alexandria database", "slab": {"atoms": 24, "thickness_A": 12.5, "surface_cell": {"a": 4.17, "b": 6.33, "gamma": 90.0}}}, "values": {"mean_surface_energy_J_per_m2": 1.62, "work_function_eV": [4.71, 4.9], "mean_tensile_surface_stress_averaged_over_directions_N_per_m": 5.4, "outer_atoms_move_out_from_slab_middle_A": [{"Ti": 0.02, "Rh": -0.13, "Ga": 0.35}, {"Rh": -0.06, "Ga": {"least": 0.04, "greatest": 0.25}}]}, "ground_state": {"method": "r²SCAN", "program": "dft", "energy_above_hull_meV_per_atom": 8, "magnetic_order": "none"}, "notes_on_the_results": {"notes": ["The cut breaks 22.7 Rh–Ga (2.60 to 2.63 Å), 15.1 Rh–Rh (2.95 Å), 7.6 Ga–Ga (2.95 Å), 7.6 Ti–Ga (2.95 Å) and 7.6 Ti–Rh (2.63 Å) bonds per nm², for the two new faces together."]}, "run_times": {"this_property": ["The learned potential PET-OMat, first guess at the structure, which DFT may not use (8 atoms): 8 s on 4 vCPUs (Intel Xeon).", "The learned potential PET-OMat, screening and relaxations of candidate slabs, 3 runs (at most 112 atoms): from 21 s (1 face) to 3.4 min (13 faces) on 16 vCPUs, summing to 4.5 min.", "r²SCAN relaxation in a fixed cell, 3 runs (cell with vacuum): from 13 s (16 atoms, 81 k-points, 4 steps) to 30 s (40 atoms, 35 k-points, 5 steps) on 16 vCPUs, summing to 67 s.", "r²SCAN single point, 2 runs (cell with vacuum): 23 s (24 atoms, 117 k-points) and 66 s (40 atoms, 70 k-points) on 16 vCPUs.", "r²SCAN single point, 4 runs: from 38 s (8 atoms, 1,859 k-points) to 3.4 min (8 atoms, 2,170 k-points) on 4 vCPUs (Intel Xeon), summing to 6.6 min.", "Together these used 2.3 vCPU-hours.", "These runs were for 3 cuts of its faces together."]}}